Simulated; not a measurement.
{"formula": "PaAsTe", "space_group": "I4/mmm", "property": "altermagnetism and spin splitting", "method": {"name": "r²SCAN+rVV10", "program": "our DFT code", "known_error": "Its classing of a given order agreed with a second analysis for all 137 antiferromagnets in our tests, so it is as sure as the calculated order and structure."}, "notes": ["The values leave out spin–orbit coupling.", "The remaining notes are on the crystal's structure and ground state.", "Few compounds of Pa have been made, so a missing competing phase is likelier than usual.", "A partly filled 5f shell has several states in r²SCAN, and a calculation can end in one that is up to 0.1 eV per atom above the lowest, with another gap and another ranking of the magnetic orders. In our tests, r²SCAN's volumes for metals with moments on uranium, plutonium or americium ran from 6% too small to 15% too large.", "DFT can miss strong correlation in the 5f bands of protactinium, so the real states at the Fermi level may be quite different."], "caution": "The crystal's structure or ground state is in some doubt; see the notes after the results.", "values": {"is_altermagnet": false, "largest_spin_moment_within_a_sphere_μB": 0.45}, "structure": {"cell": {"a": 4.231, "c": 16.86}, "sites": [["Pa", "4e", 0, 0, 0.1158], ["As", "4c", 0, 0.5, 0], ["Te", "4e", 0, 0, 0.3141]], "relaxed_in": "r²SCAN+rVV10", "starting_structure": "a calculated one from the Alexandria database"}, "ground_state": {"method": "r²SCAN+rVV10", "program": "our DFT code", "energy_above_hull_meV_per_atom": 0, "magnetic_order": "antiferromagnetic"}, "notes_on_the_results": {"notes": ["In the calculated order, spins are parallel out to 3.91 Å, and opposed in half of the Pa–Pa pairs at 4.23 Å and in half at 5.42 Å. The real crystal's pattern can be another.", "It isn't an altermagnet, since a translation takes one spin's atoms to the other's, which makes the two spins' bands the same at every k-point. None of the orders that were searched is one.", "The remaining notes are on the crystal's structure and ground state.", "An estimate puts this formula's other structure higher. It rests on a stored DFT result in VASP's r²SCAN+rVV10, shifted by a fit to the scale of our DFT code's r²SCAN+rVV10. Only the shift depends on a structure that a learned potential relaxed.", "The moments on protactinium are the spins alone, without the orbital moment, which opposes the spin and is usually as large or larger. The real moments on protactinium, and their order, may be quite different, and in many such metals they vanish.", "DFT often gives a metal weak moments that the real one lacks, so this one's may not be real.", "Spin–orbit coupling takes the ground state's density of states at the Fermi level from 0.74 to 0.96 per eV per atom. So large a change may come from a sharp peak, and is then unreliable.", "Spin–orbit coupling takes the ground state's largest spin moment from 0.46 to 0.30 μB."]}}